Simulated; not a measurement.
{"formula": "Mg2CoGa", "space_group": "P6_3/mmc", "property": "altermagnetism and spin splitting", "method": {"name": "r²SCAN", "program": "dft", "known_error": "Its classing of a given order agreed with a second analysis for all 137 antiferromagnets in our tests, so it is as sure as the calculated order and structure."}, "notes": ["The remaining notes are on the crystal's structure and ground state.", "r²SCAN puts the magnetic metals Cr, Fe and Co too low in energy beside many of their compounds, so one that has been made can seem unstable, most of all where that element is among its competing phases.", "r²SCAN can give a metal moments that are too large, or that the real one lacks, and can choose the wrong order."], "caution": "The crystal's structure or ground state is in some doubt; see the notes after the results.", "structure": {"cell": {"a": 4.207, "c": 8.705}, "sites": [["Mg", "4f", "1/3", "2/3", 0.5853], ["Co", "2c", "1/3", "2/3", 0.25], ["Ga", "2b", 0, 0, 0.25]], "relaxed_in": "r²SCAN", "starting_structure": "a calculated one from the Alexandria database"}, "values": {"is_altermagnet": false, "largest_spin_moment_within_a_sphere_μB": 1.08}, "ground_state": {"method": "r²SCAN", "program": "dft", "energy_above_hull_meV_per_atom": 119, "magnetic_order": "antiferromagnetic"}, "notes_on_the_results": {"notes": ["In the calculated order, spins are opposed in 2/3 of the Co–Co pairs at 4.21 Å and in half at 4.98 Å. The real crystal's pattern can be another.", "It isn't an altermagnet, since a translation takes one spin's atoms to the other's, which makes the two spins' bands the same at every k-point. None of the orders that were searched is one.", "The remaining notes are on the crystal's structure and ground state.", "In its magnetic order, a distortion strains the crystal by up to 1.0% and shifts atoms by up to 0.01 Å, which is averaged out in the structure that is given."]}}